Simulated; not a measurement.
{"formula": "Sr4Ca3Mg", "space_group": "P4/mmm", "property": "surface energy and work function", "of": {"face": "(1 0 0)", "terminations": ["4 Sr, with Ca3Mg at 2.09 Å beneath it as cut", "Ca3Mg, with 4 Sr at 2.09 Å beneath it as cut"]}, "method": {"name": "r²SCAN on a slab", "program": "dft", "known_error": "In our r²SCAN tests, work functions were 0.2 eV too low on average and up to 0.7 (37 faces of 16 crystals), and five elements' mean surface energies within 21% of measurement; compounds' are untested."}, "notes": ["The surface stress is rough: in our test on one face of a metal, it went from 0.8 to 1.9 N/m with the mesh and the thickness.", "The cut breaks 13.5 Sr–Ca (4.11 to 4.12 Å), 4.5 Sr–Mg (3.62 Å), 4.5 Sr–Sr (4.19 Å) and 3.4 Ca–Ca (4.19 Å) bonds per nm², for the two new faces together.", "The slab's two sides differ, so its energy and stress are their means, and any pair of numbers is in the order of the terminations.", "The slab is bare and stoichiometric. A learned potential (PET-OMat) chose its cut and starting positions, from which r²SCAN relaxed it, with its middle held. A reconstruction may have been missed, and no other thickness was tried."], "caution": "Some of these results are doubtful; see the notes after them.", "structure": {"cell": {"a": 4.19, "c": 21.239}, "sites": [["Sr", "2g", 0, 0, 0.1338], ["Sr", "2g", 0, 0, 0.4023], ["Ca", "1c", 0.5, 0.5, 0], ["Ca", "2h", 0.5, 0.5, 0.2677], ["Mg", "1d", 0.5, 0.5, 0.5]], "relaxed_in": "r²SCAN", "starting_structure": "a calculated one from the Alexandria database", "slab": {"atoms": 24, "thickness_A": 12.6, "surface_cell": {"a": 4.19, "b": 21.24, "gamma": 90.0}}}, "values": {"mean_surface_energy_J_per_m2": 0.52, "work_function_eV": [2.64, 2.94], "mean_tensile_surface_stress_averaged_over_directions_N_per_m": 0.3, "outer_atoms_move_out_from_slab_middle_A": [{"Sr": 0.0}, {"Ca": -0.15, "Mg": -0.03}]}, "ground_state": {"method": "r²SCAN", "program": "dft", "energy_above_hull_meV_per_atom": 38, "magnetic_order": "none"}, "notes_on_the_results": {"notes": ["Another cut of this face gives 0.52 J/m², as the mean of its two sides.", "Another cut of this face gives 0.53 J/m², as the mean of its two sides.", "Another cut of this face, which the learned potential puts about as low or lower, wasn't calculated to the end or failed a check."]}, "run_times": {"this_property": ["The learned potential PET-OMat, first guess at the structure, which DFT may not use (8 atoms): 14 s on 4 vCPUs (AMD EPYC).", "The learned potential PET-OMat, screening and relaxations of candidate slabs, 3 runs (at most 112 atoms): from 32 s (1 face) to 3.9 min (15 faces) on 16 vCPUs, summing to 5.5 min.", "r²SCAN relaxation in a fixed cell, 9 runs (cell with vacuum): from 16 s (8 atoms, 81 k-points, 3 steps) to 3.1 min (24 atoms, 18 k-points, 6 steps) on 16 vCPUs (Intel Xeon), summing to 18 min.", "r²SCAN single point, 2 runs (8 atoms, 169 k-points, cell with vacuum): 33 to 34 s each on 4 vCPUs (Intel Xeon).", "r²SCAN single point, 11 runs: from 12 s (8 atoms, 676 k-points) to 3.3 min (48 atoms, 26 k-points, cell with vacuum) on 16 vCPUs, summing to 12 min.", "Together these used 9.7 vCPU-hours.", "These runs were for 9 cuts of its faces together."]}}